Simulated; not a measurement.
{"material": "amorphous Si₆₁Al₂₅B₁₄ oxide", "family": "silicate glasses and oxynitrides", "design": {"base": "Si", "second": "Al", "second_percent": 25, "third": "B", "third_percent": 14, "fourth": null, "fourth_percent": 0, "nitrogen": 0}, "nominal_atomic_percent": {"Al": 8.91, "B": 4.99, "O": 64.35, "Si": 21.75}, "method": "One cell of this glass, which learned potentials quenched from the melt and DFT then relaxed. One cell's values scatter about the glass's. Springs kept the hot anions from pairing. So fast a quench leaves more disorder than a real glass has, and the composition may really crystallise or unmix. VASP then calculated the cells in r²SCAN+rVV10 at one k-point, without spin. A cell counts as relaxed if no force is over 0.15 eV/Å. A learned potential proposes how the ions follow a strain or a field, and directions in which it slides are pinned. That can leave one cell's modulus a fifth too high. The moduli are Voigt's averages, an upper bound. Neighbours are counted within 1.32 times the cation's usual distance to its three nearest anions, and their means are over the cations. The mean bond length averages each kind of bond's median. The formation energy is from the elements' crystals and molecules, whose runs had their own cutoff and k-meshes, with no correction. The electrons' responses are plain r²SCAN's. The spectrum is of independent electrons on a finer mesh, with the empty bands raised by HSE06's shift. Tauc's line is fitted where α is 30,000 to 200,000 per cm, and no gap is given where it ends well below the cells' lowest transitions. The index is at 633 nm, from ε∞ in a finite field, with that spectrum's dispersion.", "check_against_measurements": {"summary": "Against measurements on dense films and bulk glasses of oxides and oxynitrides, this method's mean error, and its root-mean-square error in a change, were: density 1% low and 5% (45 cases); Young's modulus 18% low and 21% (29 cases); index 1% high and 3% (34 cases); dielectric constant κ 3% low and 37% (76 cases); Tauc gap 13% low and 23% (31 cases, and 1 with no value). Over amorphous materials of all sorts, they were 1% high and 2% for 50 bond lengths, and 1% high and 13% for 53 coordination numbers. No formation energy or thermal conductivity was compared.", "properties": {"density": {"bar": "met", "least_change_taken_as_resolved": "12%"}, "Young's modulus": {"bar": "missed, with an error in a change of 21% (23% among films), against a bar of 11% and 64% for predicting no change", "least_change_taken_as_resolved": "26%"}, "refractive index": {"bar": "missed, with an error in a change of 4.1% among films, against a bar of 3.5% and 19% for predicting no change", "least_change_taken_as_resolved": "7%"}, "dielectric constant κ": {"bar": "missed, with an error in a change of 37% (45% among films), against a bar of 15% and 90% for predicting no change", "least_change_taken_as_resolved": "57%"}, "Tauc gap": {"bar": "missed, with an error in a change of 23%, against a bar of 9% and 39% for predicting no change", "least_change_taken_as_resolved": "26%"}, "mean bond length": {"bar": "missed, with an error in a change of 2.7% among films, against a bar of 2% and 22% for predicting no change", "least_change_taken_as_resolved": "4%"}, "mean coordination number": {"bar": "missed, with an error in a change of 13% (15% among films), against a bar of 10% and 69% for predicting no change", "least_change_taken_as_resolved": "17%"}}}, "atoms_in_the_cell": {"Al": 9, "B": 5, "O": 65, "Si": 22}, "density_g_per_cm3": 2.364, "youngs_modulus_gpa": 82.208, "mean_coordination": 3.861, "mean_bond_length_angstrom": 1.622, "formation_energy_ev_per_atom": -2.944, "static_dielectric_constant": 4.444, "refractive_index": 1.51, "tauc_gap_ev": 7.031, "bulk_modulus_gpa": 57.573, "shear_modulus_gpa": 32.57, "electronic_dielectric_constant": 2.255, "hse06_gap_between_levels_at_gamma_ev": 6.328, "failures": [], "structure_from_the_learned_potential": {"cubic_cell_side_angstrom": 11.133, "positions_angstrom": {"Al": [[5.365, 5.615, 6.56], [9.184, 2.831, 4.654], [8.367, 6.883, 7.448], [1.451, 2.053, 9.418], [2.951, 3.434, 6.644], [9.494, 10.98, 3.643], [5.612, 7.937, 1.401], [2.87, 7.443, 9.303], [6.934, 7.711, 3.761]], "B": [[0.316, 6.776, 4.647], [0.205, 2.2, 3.299], [5.736, 7.644, 8.408], [0.649, 9.116, 8.369], [6.81, 5.582, 0.583]], "O": [[3.914, 1.891, 3.302], [7.207, 6.052, 4.019], [9.62, 7.409, 2.544], [3.331, 8.621, 4.858], [1.261, 1.878, 4.048], [5.159, 9.137, 0.303], [0.022, 6.292, 5.87], [10.849, 4.082, 7.36], [5.761, 2.133, 10.318], [9.033, 8.375, 6.852], [8.093, 6.002, 0.859], [7.155, 8.941, 4.915], [7.745, 11.071, 3.511], [7.197, 0.396, 5.978], [7.808, 3.428, 3.899], [1.338, 5.302, 1.256], [10.311, 3.774, 0.058], [1.686, 2.938, 10.965], [2.427, 3.222, 8.396], [2.145, 0.547, 8.837], [0.851, 7.956, 1.708], [4.134, 4.609, 7.411], [2.087, 9.018, 8.625], [9.862, 10.397, 5.214], [6.776, 10.892, 10.293], [9.197, 11.006, 7.59], [4.525, 6.425, 5.287], [3.019, 6.685, 3.009], [10.43, 9.97, 2.581], [3.271, 2.009, 5.817], [5.72, 6.372, 0.7], [9.147, 8.31, 0.083], [9.003, 6.803, 9.053], [0.226, 8.078, 4.291], [6.451, 6.796, 7.527], [4.324, 4.38, 10.005], [6.22, 4.349, 5.794], [5.206, 10.578, 4.704], [4.42, 7.408, 8.538], [8.469, 1.79, 10.675], [10.062, 1.61, 3.608], [6.673, 4.297, 0.155], [0.705, 5.819, 3.702], [0.336, 3.002, 2.202], [2.293, 5.846, 8.907], [2.678, 11.003, 4.436], [2.793, 4.104, 3.035], [10.525, 3.869, 4.841], [0.257, 9.599, 7.196], [11.039, 6.579, 10.727], [8.835, 2.469, 6.507], [2.506, 7.42, 10.992], [10.961, 8.704, 9.35], [4.407, 3.202, 1.133], [7.295, 8.22, 2.028], [4.332, 10.307, 9.314], [3.556, 10.346, 6.845], [7.249, 1.479, 8.346], [8.574, 5.241, 6.832], [8.848, 3.641, 8.971], [6.387, 8.637, 9.069], [10.851, 1.937, 9.396], [5.194, 7.88, 3.147], [1.84, 4.414, 5.822], [5.414, 4.224, 3.292]], "Si": [[5.294, 3.52, 10.977], [8.568, 7.469, 1.332], [6.704, 4.524, 4.271], [3.264, 4.598, 8.838], [9.811, 9.764, 6.665], [7.097, 1.3, 9.945], [3.051, 10.464, 8.364], [1.161, 6.918, 0.526], [8.137, 0.99, 7.117], [10.864, 8.457, 2.778], [0.622, 3.658, 0.769], [2.001, 5.458, 2.863], [3.749, 10.129, 5.244], [9.651, 2.756, 10.08], [9.97, 7.588, 10.004], [0.272, 4.649, 5.934], [2.785, 1.465, 4.389], [3.987, 7.356, 4.135], [6.842, 10.524, 4.735], [9.234, 3.936, 7.449], [4.215, 3.355, 2.71], [5.663, 9.754, 10.055]]}}, "structure_relaxed_by_dft": {"cubic_cell_side_angstrom": 11.115, "positions_angstrom": {"Al": [[5.363, 5.594, 6.562], [9.178, 2.834, 4.652], [8.357, 6.875, 7.421], [1.436, 2.054, 9.405], [2.962, 3.412, 6.64], [9.47, 10.978, 3.613], [5.589, 7.92, 1.417], [2.866, 7.426, 9.27], [6.919, 7.696, 3.764]], "B": [[0.325, 6.774, 4.645], [0.211, 2.206, 3.297], [5.734, 7.626, 8.391], [0.651, 9.104, 8.345], [6.795, 5.565, 0.585]], "O": [[3.905, 1.874, 3.291], [7.192, 6.038, 4.018], [9.621, 7.396, 2.534], [3.32, 8.593, 4.881], [1.261, 1.885, 4.053], [5.155, 9.117, 0.312], [0.052, 6.289, 5.878], [10.842, 4.083, 7.366], [5.73, 2.128, 10.276], [9.033, 8.36, 6.827], [8.081, 5.986, 0.862], [7.145, 8.929, 4.913], [7.72, 11.06, 3.489], [7.187, 0.404, 5.961], [7.802, 3.42, 3.892], [1.333, 5.303, 1.254], [10.281, 3.787, 0.067], [1.678, 2.946, 10.946], [2.415, 3.211, 8.38], [2.13, 0.546, 8.837], [0.867, 7.956, 1.699], [4.127, 4.596, 7.404], [2.087, 9.003, 8.61], [9.829, 10.393, 5.187], [6.772, 10.872, 10.285], [9.189, 10.989, 7.574], [4.525, 6.395, 5.285], [3.012, 6.674, 3.015], [10.417, 9.966, 2.563], [3.282, 1.989, 5.809], [5.7, 6.348, 0.735], [9.125, 8.291, 0.072], [8.994, 6.779, 9.024], [0.234, 8.076, 4.283], [6.453, 6.785, 7.505], [4.293, 4.39, 9.997], [6.214, 4.322, 5.798], [5.189, 10.556, 4.703], [4.417, 7.383, 8.514], [8.439, 1.8, 10.68], [10.048, 1.618, 3.606], [6.659, 4.289, 0.124], [0.7, 5.811, 3.698], [0.34, 3.016, 2.206], [2.262, 5.84, 8.869], [2.657, 10.969, 4.417], [2.787, 4.094, 3.024], [10.515, 3.871, 4.844], [0.268, 9.597, 7.169], [11.031, 6.571, 10.707], [8.833, 2.468, 6.497], [2.529, 7.394, 10.966], [10.94, 8.69, 9.32], [4.404, 3.194, 1.129], [7.281, 8.195, 2.035], [4.335, 10.292, 9.293], [3.543, 10.342, 6.837], [7.243, 1.472, 8.334], [8.568, 5.238, 6.8], [8.823, 3.645, 8.956], [6.382, 8.617, 9.061], [10.817, 1.941, 9.387], [5.185, 7.87, 3.162], [1.854, 4.393, 5.811], [5.399, 4.212, 3.299]], "Si": [[5.274, 3.513, 10.946], [8.557, 7.452, 1.33], [6.691, 4.509, 4.272], [3.242, 4.593, 8.822], [9.802, 9.755, 6.639], [7.077, 1.299, 9.935], [3.044, 10.453, 8.358], [1.175, 6.913, 0.52], [8.13, 0.994, 7.101], [10.858, 8.454, 2.769], [0.614, 3.667, 0.77], [1.995, 5.447, 2.861], [3.73, 10.109, 5.242], [9.62, 2.763, 10.075], [9.956, 7.572, 9.978], [0.289, 4.644, 5.937], [2.78, 1.451, 4.382], [3.979, 7.337, 4.144], [6.825, 10.512, 4.722], [9.223, 3.938, 7.439], [4.206, 3.341, 2.703], [5.657, 9.736, 10.049]]}}, "run_times": ["melt and quench on the learned potential PET-MAD-S 1.6 (with VASP's single points, to correct its pressure), 6 runs (101 atoms): 3,156 to 5,636 s each on 4 vCPUs (AMD EPYC, Intel Xeon).", "r²SCAN+rVV10 relaxation in VASP, 6 runs (101 atoms): 254 to 665 s each on 16 vCPUs (AMD EPYC).", "r²SCAN response to a field in VASP, 4 runs (101 atoms): 656 to 2,506 s each on 16 vCPUs (AMD EPYC, Intel Xeon).", "r²SCAN+rVV10 force constants in VASP, 4 runs (101 atoms): 476 to 763 s each on 16 vCPUs (AMD EPYC).", "r²SCAN+rVV10 elastic constants in VASP, 6 runs (101 atoms): 714 to 1,279 s each on 16 vCPUs (AMD EPYC, Intel Xeon).", "HSE06 levels in VASP, 4 runs (101 atoms): 89 to 156 s each on 16 vCPUs (AMD EPYC, Intel Xeon).", "r²SCAN optical spectrum in VASP, 4 runs (101 atoms): 454 to 1,064 s each on 16 vCPUs (AMD EPYC).", "r²SCAN response to a field in VASP (again, by damped steps, as the Born charges had missed their sum rule) (101 atoms): 2,555 s on 16 vCPUs (AMD EPYC)."]}